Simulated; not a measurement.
{"material": "amorphous Y₂O₃ on 4H-SiC", "family": "amorphous insulators on GaN and silicon carbide", "design": {"channel": "4H-SiC", "host": "Y", "guest": null, "share": 0.3, "nitrogen": 0}, "what": "one periodic stack of amorphous Y₂O₃ and 4H-SiC(0001), with two interfaces", "formula": "Y36C120H24O66Si120", "method": "Quenched from the melt with the learned potential PET-MAD, and partly relaxed in r²SCAN with the channel's inner planes held. The barriers use this stack's line-up, HSE06 edges for the channel, and dielectric-dependent PBE0 edges for the vibrating glass. The channel is two mirrored halves, whose backs are capped with hydrogen and face each other across a gap.", "check_against_measurements": {"summary": "Barriers for holes were compared with 18 photoemission values from three groups, mostly of simple oxides on GaN. A change of insulator within one group's values was 0.63 eV off, against 1.03 eV for predicting no change, but among the metal oxides alone it was hardly better than predicting no change. Barriers for electrons failed the same check (1.6 eV off, no better than no change), and oxynitrides, the interface's own dipole and the other properties are unchecked.", "properties": {"barrier for holes": {"bar": "missed, with an error in a change of 0.63 eV, where 0.5 was allowed and predicting no change gives 1.03", "least_change_taken_as_resolved": "0.65 eV"}}, "failed": {"barrier for electrons": "an error in a change of 1.63 eV, against a bar of 0.50 and 1.60 for predicting no change"}}, "caveats": ["The hybrid's gaps of these glasses can miss those of real films by about 2 eV either way. Silica's is 9.9 eV against a measured 8.9 (Afanas'ev and Stesmans, 2000), and MgO's barriers on GaN are 2.3 eV for holes and 0.1 for electrons, against a measured 1.2 and 2.8 (Supardan and colleagues, 2019)."], "caution": "Some of these results are doubtful; see the notes after them.", "quench_ps": 13.8, "barriers_ev": {"electrons": -0.321, "holes": 2.645}, "r2scan_gap_at_one_k_point_ev": 1.78, "largest_force_left_ev_angstrom": 0.222, "structure_from_learned_potential": {"lattice_angstrom": [[9.228, 5.328, 0.0], [-9.228, 5.328, 0.0], [0.0, 0.0, 45.23]], "sites_fractional": [["Si", 0.0003, 0.5015, 0.6069], ["Si", 0.1686, 0.8356, 0.6051], ["Si", 0.0011, 0.0004, 0.6061], ["Si", 0.1672, 0.3355, 0.6067], ["Si", 0.3331, 0.668, 0.6089], ["Si", 0.3348, 0.1721, 0.6053], ["Si", 0.5034, 0.5046, 0.6055], ["Si", 0.6665, 0.8359, 0.6046], ["Si", 0.5007, 0.0049, 0.6055], ["Si", 0.6671, 0.3381, 0.6065], ["Si", 0.8344, 0.6694, 0.6042], ["Si", 0.8313, 0.1671, 0.6064], ["C", 0.1679, 0.6669, 0.5929], ["C", 0.3344, 0.0039, 0.5919], ["C", 0.1666, 0.169, 0.5922], ["C", 0.334, 0.5032, 0.5931], ["C", 0.4976, 0.8349, 0.5927], ["C", 0.5015, 0.3371, 0.5917], ["C", 0.6681, 0.6701, 0.5911], ["C", 0.8344, 0.0023, 0.592], ["C", 0.6672, 0.1701, 0.5922], ["C", 0.835, 0.5018, 0.5921], ["C", 0.002, 0.8354, 0.5914], ["C", 0.9995, 0.3344, 0.593], ["Si", 0.167, 0.6662, 0.5507], ["Si", 0.3336, 0.0008, 0.5501], ["Si", 0.1665, 0.1672, 0.5504], ["Si", 0.3332, 0.5008, 0.5508], ["Si", 0.4988, 0.8331, 0.5506], ["Si", 0.5003, 0.334, 0.5502], ["Si", 0.6667, 0.6671, 0.5498], ["Si", 0.8337, 0.0006, 0.5503], ["Si", 0.6668, 0.1673, 0.5504], ["Si", 0.8337, 0.5, 0.5503], ["Si", 0.0004, 0.8338, 0.55], ["Si", 0.9998, 0.3335, 0.5507], ["C", 0.1667, 0.5, 0.5364], ["C", 0.3333, 0.8333, 0.5364], ["C", 0.1667, 1.0, 0.5364], ["C", 0.3333, 0.3333, 0.5364], ["C", 0.5, 0.6667, 0.5364], ["C", 0.5, 0.1667, 0.5364], ["C", 0.6667, 0.5, 0.5364], ["C", 0.8333, 0.8333, 0.5364], ["C", 0.6667, 1.0, 0.5364], ["C", 0.8333, 0.3333, 0.5364], ["C", 0.0, 0.6667, 0.5364], ["C", 0.0, 0.1667, 0.5364], ["Si", 0.1667, 0.5, 0.4945], ["Si", 0.3333, 0.8333, 0.4945], ["Si", 0.1667, 1.0, 0.4945], ["Si", 0.3333, 0.3333, 0.4945], ["Si", 0.5, 0.6667, 0.4945], ["Si", 0.5, 0.1667, 0.4945], ["Si", 0.6667, 0.5, 0.4945], ["Si", 0.8333, 0.8333, 0.4945], ["Si", 0.6667, 1.0, 0.4945], ["Si", 0.8333, 0.3333, 0.4945], ["Si", 0.0, 0.6667, 0.4945], ["Si", 0.0, 0.1667, 0.4945], ["C", 0.1667, 0.6667, 0.4806], ["C", 0.3333, 0.0, 0.4806], ["C", 0.1667, 0.1667, 0.4806], ["C", 0.3333, 0.5, 0.4806], ["C", 0.5, 0.8333, 0.4806], ["C", 0.5, 0.3333, 0.4806], ["C", 0.6667, 0.6667, 0.4806], ["C", 0.8333, 0.0, 0.4806], ["C", 0.6667, 0.1667, 0.4806], ["C", 0.8333, 0.5, 0.4806], ["C", 0.0, 0.8333, 0.4806], ["C", 0.0, 0.3333, 0.4806], ["Si", 0.1667, 0.6667, 0.4389], ["Si", 0.3333, 0.0, 0.4389], ["Si", 0.1667, 0.1667, 0.4389], ["Si", 0.3333, 0.5, 0.4389], ["Si", 0.5, 0.8333, 0.4389], ["Si", 0.5, 0.3333, 0.4389], ["Si", 0.6667, 0.6667, 0.4389], ["Si", 0.8333, 0.0, 0.4389], ["Si", 0.6667, 0.1667, 0.4389], ["Si", 0.8333, 0.5, 0.4389], ["Si", 0.0, 0.8333, 0.4389], ["Si", 0.0, 0.3333, 0.4389], ["C", 1.0, 0.5, 0.4251], ["C", 0.1667, 0.8333, 0.4251], ["C", 0.0, 0.0, 0.4251], ["C", 0.1667, 0.3333, 0.4251], ["C", 0.3333, 0.6667, 0.4251], ["C", 0.3333, 0.1667, 0.4251], ["C", 0.5, 0.5, 0.4251], ["C", 0.6667, 0.8333, 0.4251], ["C", 0.5, 1.0, 0.4251], ["C", 0.6667, 0.3333, 0.4251], ["C", 0.8333, 0.6667, 0.4251], ["C", 0.8333, 0.1667, 0.4251], ["Si", 1.0, 0.5, 0.3832], ["Si", 0.1667, 0.8333, 0.3832], ["Si", 0.0, 0.0, 0.3832], ["Si", 0.1667, 0.3333, 0.3832], ["Si", 0.3333, 0.6667, 0.3832], ["Si", 0.3333, 0.1667, 0.3832], ["Si", 0.5, 0.5, 0.3832], ["Si", 0.6667, 0.8333, 0.3832], ["Si", 0.5, 1.0, 0.3832], ["Si", 0.6667, 0.3333, 0.3832], ["Si", 0.8333, 0.6667, 0.3832], ["Si", 0.8333, 0.1667, 0.3832], ["C", 0.1667, 0.6667, 0.3693], ["C", 0.3333, 0.0, 0.3693], ["C", 0.1667, 0.1667, 0.3693], ["C", 0.3333, 0.5, 0.3693], ["C", 0.5, 0.8333, 0.3693], ["C", 0.5, 0.3333, 0.3693], ["C", 0.6667, 0.6667, 0.3693], ["C", 0.8333, 0.0, 0.3693], ["C", 0.6667, 0.1667, 0.3693], ["C", 0.8333, 0.5, 0.3693], ["C", 0.0, 0.8333, 0.3693], ["C", 0.0, 0.3333, 0.3693], ["H", 0.1667, 0.6667, 0.3456], ["H", 0.3333, 0.0, 0.3456], ["H", 0.1667, 0.1667, 0.3456], ["H", 0.3333, 0.5, 0.3456], ["H", 0.5, 0.8333, 0.3456], ["H", 0.5, 0.3333, 0.3456], ["H", 0.6667, 0.6667, 0.3456], ["H", 0.8333, 0.0, 0.3456], ["H", 0.6667, 0.1667, 0.3456], ["H", 0.8333, 0.5, 0.3456], ["H", 0.0, 0.8333, 0.3456], ["H", 0.0, 0.3333, 0.3456], ["Si", 0.0016, 0.5009, 0.0013], ["Si", 0.1712, 0.8372, 0.0], ["Si", 0.0015, 0.0006, 0.9994], ["Si", 0.1692, 0.3358, 0.9985], ["Si", 0.3376, 0.6714, 0.9998], ["Si", 0.3387, 0.1681, 0.9998], ["Si", 0.5053, 0.5079, 1.0], ["Si", 0.6729, 0.8405, 0.9995], ["Si", 0.507, 0.0051, 0.0008], ["Si", 0.6688, 0.3366, 0.9992], ["Si", 0.8372, 0.6673, 0.9986], ["Si", 0.8402, 0.1691, 0.9999], ["C", 0.17, 0.6697, 0.0137], ["C", 0.3377, 0.0023, 0.0142], ["C", 0.1698, 0.1687, 0.0126], ["C", 0.3353, 0.5027, 0.0132], ["C", 0.5038, 0.8362, 0.0139], ["C", 0.5029, 0.3378, 0.0135], ["C", 0.6727, 0.6721, 0.0132], ["C", 0.838, 0.0032, 0.0143], ["C", 0.6731, 0.172, 0.0136], ["C", 0.8345, 0.5017, 0.0139], ["C", 0.0024, 0.8344, 0.0133], ["C", 0.0046, 0.3353, 0.0141], ["Si", 0.1675, 0.6674, 0.0556], ["Si", 0.3339, 0.0003, 0.0557], ["Si", 0.167, 0.1671, 0.055], ["Si", 0.3333, 0.5002, 0.0553], ["Si", 0.5005, 0.8336, 0.0556], ["Si", 0.5005, 0.3342, 0.0554], ["Si", 0.6681, 0.6677, 0.0553], ["Si", 0.8341, 0.0004, 0.0557], ["Si", 0.668, 0.1679, 0.0555], ["Si", 0.833, 0.5002, 0.0556], ["Si", 0.0, 0.8333, 0.0553], ["Si", 0.0008, 0.3333, 0.0557], ["C", 0.1667, 0.5, 0.0695], ["C", 0.3333, 0.8333, 0.0695], ["C", 0.1667, 1.0, 0.0695], ["C", 0.3333, 0.3333, 0.0695], ["C", 0.5, 0.6667, 0.0695], ["C", 0.5, 0.1667, 0.0695], ["C", 0.6667, 0.5, 0.0695], ["C", 0.8333, 0.8333, 0.0695], ["C", 0.6667, 1.0, 0.0695], ["C", 0.8333, 0.3333, 0.0695], ["C", 0.0, 0.6667, 0.0695], ["C", 0.0, 0.1667, 0.0695], ["Si", 0.1667, 0.5, 0.1113], ["Si", 0.3333, 0.8333, 0.1113], ["Si", 0.1667, 1.0, 0.1113], ["Si", 0.3333, 0.3333, 0.1113], ["Si", 0.5, 0.6667, 0.1113], ["Si", 0.5, 0.1667, 0.1113], ["Si", 0.6667, 0.5, 0.1113], ["Si", 0.8333, 0.8333, 0.1113], ["Si", 0.6667, 1.0, 0.1113], ["Si", 0.8333, 0.3333, 0.1113], ["Si", 0.0, 0.6667, 0.1113], ["Si", 0.0, 0.1667, 0.1113], ["C", 0.1667, 0.6667, 0.1253], ["C", 0.3333, 0.0, 0.1253], ["C", 0.1667, 0.1667, 0.1253], ["C", 0.3333, 0.5, 0.1253], ["C", 0.5, 0.8333, 0.1253], ["C", 0.5, 0.3333, 0.1253], ["C", 0.6667, 0.6667, 0.1253], ["C", 0.8333, 0.0, 0.1253], ["C", 0.6667, 0.1667, 0.1253], ["C", 0.8333, 0.5, 0.1253], ["C", 0.0, 0.8333, 0.1253], ["C", 0.0, 0.3333, 0.1253], ["Si", 0.1667, 0.6667, 0.167], ["Si", 0.3333, 0.0, 0.167], ["Si", 0.1667, 0.1667, 0.167], ["Si", 0.3333, 0.5, 0.167], ["Si", 0.5, 0.8333, 0.167], ["Si", 0.5, 0.3333, 0.167], ["Si", 0.6667, 0.6667, 0.167], ["Si", 0.8333, 0.0, 0.167], ["Si", 0.6667, 0.1667, 0.167], ["Si", 0.8333, 0.5, 0.167], ["Si", 0.0, 0.8333, 0.167], ["Si", 0.0, 0.3333, 0.167], ["C", 1.0, 0.5, 0.1808], ["C", 0.1667, 0.8333, 0.1808], ["C", 0.0, 0.0, 0.1808], ["C", 0.1667, 0.3333, 0.1808], ["C", 0.3333, 0.6667, 0.1808], ["C", 0.3333, 0.1667, 0.1808], ["C", 0.5, 0.5, 0.1808], ["C", 0.6667, 0.8333, 0.1808], ["C", 0.5, 1.0, 0.1808], ["C", 0.6667, 0.3333, 0.1808], ["C", 0.8333, 0.6667, 0.1808], ["C", 0.8333, 0.1667, 0.1808], ["Si", 1.0, 0.5, 0.2227], ["Si", 0.1667, 0.8333, 0.2227], ["Si", 0.0, 0.0, 0.2227], ["Si", 0.1667, 0.3333, 0.2227], ["Si", 0.3333, 0.6667, 0.2227], ["Si", 0.3333, 0.1667, 0.2227], ["Si", 0.5, 0.5, 0.2227], ["Si", 0.6667, 0.8333, 0.2227], ["Si", 0.5, 1.0, 0.2227], ["Si", 0.6667, 0.3333, 0.2227], ["Si", 0.8333, 0.6667, 0.2227], ["Si", 0.8333, 0.1667, 0.2227], ["C", 0.1667, 0.6667, 0.2366], ["C", 0.3333, 0.0, 0.2366], ["C", 0.1667, 0.1667, 0.2366], ["C", 0.3333, 0.5, 0.2366], ["C", 0.5, 0.8333, 0.2366], ["C", 0.5, 0.3333, 0.2366], ["C", 0.6667, 0.6667, 0.2366], ["C", 0.8333, 0.0, 0.2366], ["C", 0.6667, 0.1667, 0.2366], ["C", 0.8333, 0.5, 0.2366], ["C", 0.0, 0.8333, 0.2366], ["C", 0.0, 0.3333, 0.2366], ["H", 0.1667, 0.6667, 0.2603], ["H", 0.3333, 0.0, 0.2603], ["H", 0.1667, 0.1667, 0.2603], ["H", 0.3333, 0.5, 0.2603], ["H", 0.5, 0.8333, 0.2603], ["H", 0.5, 0.3333, 0.2603], ["H", 0.6667, 0.6667, 0.2603], ["H", 0.8333, 0.0, 0.2603], ["H", 0.6667, 0.1667, 0.2603], ["H", 0.8333, 0.5, 0.2603], ["H", 0.0, 0.8333, 0.2603], ["H", 0.0, 0.3333, 0.2603], ["Y", 0.9679, 0.8938, 0.7967], ["O", 0.9996, 0.9971, 0.642], ["O", 0.4341, 0.3357, 0.7587], ["Y", 0.0844, 0.6924, 0.8666], ["Y", 0.3622, 0.3499, 0.6737], ["Y", 0.9388, 0.0982, 0.6743], ["Y", 0.0083, 0.834, 0.9328], ["O", 0.1719, 0.8373, 0.6411], ["O", 0.5172, 0.0147, 0.9648], ["O", 0.1177, 0.2506, 0.882], ["O", 0.1517, 0.5082, 0.8525], ["O", 0.8537, 0.5697, 0.7632], ["O", 0.8466, 0.6624, 0.9619], ["O", 0.1771, 0.8473, 0.9637], ["O", 0.5007, 0.0243, 0.6998], ["O", 0.9964, 0.9948, 0.963], ["Y", 0.8926, 0.3698, 0.7439], ["Y", 0.9412, 0.306, 0.8664], ["O", 0.9989, 0.4963, 0.9655], ["O", 0.3387, 0.6716, 0.963], ["O", 0.1848, 0.0531, 0.9153], ["Y", 0.8385, 0.4807, 0.9313], ["O", 0.511, 0.5231, 0.9637], ["Y", 0.1606, 0.4744, 0.7995], ["O", 0.0544, 0.7458, 0.8195], ["Y", 0.6747, 0.1644, 0.805], ["Y", 0.5137, 0.8566, 0.6711], ["O", 0.7284, 0.9164, 0.6958], ["Y", 0.3098, 0.0144, 0.6734], ["O", 0.6683, 0.3423, 0.6423], ["Y", 0.1827, 0.22, 0.741], ["O", 0.9918, 0.0158, 0.8358], ["O", 0.0699, 0.6571, 0.9147], ["O", 0.6796, 0.3416, 0.7202], ["Y", 0.6446, 0.5377, 0.7381], ["O", 0.1481, 0.2713, 0.6973], ["Y", 0.0339, 0.7504, 0.737], ["O", 0.3378, 0.1803, 0.6415], ["O", 0.3848, 0.2745, 0.857], ["Y", 0.2951, 0.8763, 0.8036], ["O", 0.1082, 0.3643, 0.7568], ["O", 0.9672, 0.0231, 0.7554], ["Y", 0.8034, 0.8438, 0.8631], ["O", 0.8104, 0.0014, 0.901], ["Y", 0.1059, 0.4482, 0.6799], ["Y", 0.1706, 0.0775, 0.869], ["Y", 0.9968, 0.6857, 0.6708], ["O", 0.1618, 0.336, 0.9617], ["O", 0.3628, 0.4694, 0.8144], ["Y", 0.472, 0.3511, 0.9342], ["O", 0.8338, 0.671, 0.6403], ["O", 0.6661, 0.343, 0.9626], ["O", 0.5006, 0.0112, 0.6424], ["O", 0.5581, 0.9275, 0.8146], ["Y", 0.0201, 0.158, 0.9296], ["O", 0.5115, 0.5424, 0.7011], ["O", 0.5461, 0.7272, 0.8596], ["O", 0.3116, 0.6918, 0.7901], ["O", 0.8238, 0.1628, 0.643], ["Y", 0.3283, 0.4619, 0.8655], ["O", 0.8502, 0.1631, 0.9638], ["Y", 0.7466, 0.9559, 0.7434], ["O", 0.6992, 0.1606, 0.8563], ["Y", 0.1621, 0.5196, 0.9339], ["Y", 0.5187, 0.9248, 0.8643], ["O", 0.8309, 0.6778, 0.7057], ["O", 0.1276, 0.874, 0.6986], ["Y", 0.6896, 0.0904, 0.9294], ["Y", 0.4252, 0.2967, 0.8063], ["O", 0.3468, 0.1837, 0.7064], ["O", 0.4514, 0.1081, 0.7893], ["O", 0.3522, 0.1661, 0.9638], ["Y", 0.8479, 0.544, 0.8123], ["Y", 0.6867, 0.6854, 0.6718], ["O", 0.9202, 0.3234, 0.9135], ["O", 0.1589, 0.9142, 0.7705], ["O", 0.0544, 0.5783, 0.7104], ["O", 0.9776, 0.825, 0.8826], ["O", 0.5374, 0.1759, 0.9093], ["Y", 0.6229, 0.3234, 0.87], ["O", 0.5142, 0.5132, 0.6414], ["O", 0.7664, 0.7244, 0.8193], ["O", 0.0045, 0.5069, 0.6438], ["Y", 0.5349, 0.7116, 0.8057], ["O", 0.6742, 0.8514, 0.9637], ["O", 0.1683, 0.3388, 0.6431], ["Y", 0.5227, 0.7115, 0.9324], ["O", 0.6348, 0.3548, 0.8197], ["O", 0.7124, 0.1393, 0.7572], ["Y", 0.4903, 0.1597, 0.7395], ["O", 0.9089, 0.3727, 0.8002], ["O", 0.8976, 0.2727, 0.6984], ["Y", 0.6944, 0.2278, 0.677], ["O", 0.8696, 0.4797, 0.8616], ["O", 0.3039, 0.9028, 0.8552], ["O", 0.3544, 0.5079, 0.9122], ["O", 0.4843, 0.8827, 0.9122], ["O", 0.3353, 0.6722, 0.6461], ["Y", 0.3549, 0.9906, 0.9331], ["O", 0.6468, 0.7403, 0.7622], ["O", 0.6604, 0.8348, 0.6408], ["O", 0.6568, 0.4801, 0.9054]]}, "structure_after_r2scan": {"lattice_angstrom": [[9.228, 5.328, 0.0], [-9.228, 5.328, 0.0], [0.0, 0.0, 45.23]], "sites_fractional": [["Si", 0.0002, 0.5, 0.6049], ["Si", 0.164, 0.8302, 0.6049], ["Si", 0.0029, 0.9999, 0.6067], ["Si", 0.1683, 0.3361, 0.6061], ["Si", 0.332, 0.6658, 0.607], ["Si", 0.3347, 0.1686, 0.6059], ["Si", 0.4981, 0.4993, 0.6057], ["Si", 0.6672, 0.8354, 0.6058], ["Si", 0.5003, 0.0027, 0.6059], ["Si", 0.6684, 0.3379, 0.607], ["Si", 0.8316, 0.6684, 0.6047], ["Si", 0.8348, 0.169, 0.6063], ["C", 0.1673, 0.6658, 0.5917], ["C", 0.3327, 0.0001, 0.5925], ["C", 0.1677, 0.1681, 0.5926], ["C", 0.3334, 0.5015, 0.592], ["C", 0.4996, 0.8347, 0.5928], ["C", 0.501, 0.3342, 0.5922], ["C", 0.6647, 0.6678, 0.592], ["C", 0.835, 0.0017, 0.5929], ["C", 0.6677, 0.1691, 0.5929], ["C", 0.8339, 0.5019, 0.5919], ["C", 0.9996, 0.8338, 0.5916], ["C", 0.0003, 0.3334, 0.592], ["Si", 0.1669, 0.6662, 0.5502], ["Si", 0.3333, 0.0001, 0.5504], ["Si", 0.1668, 0.1669, 0.5506], ["Si", 0.3332, 0.5003, 0.5504], ["Si", 0.4997, 0.8333, 0.5506], ["Si", 0.5002, 0.3334, 0.5504], ["Si", 0.666, 0.6668, 0.5502], ["Si", 0.8338, 0.0004, 0.5506], ["Si", 0.6669, 0.1672, 0.5506], ["Si", 0.8332, 0.5001, 0.5502], ["Si", 0.9998, 0.8335, 0.5501], ["Si", 0.0, 0.3331, 0.5502], ["C", 0.1667, 0.5, 0.5364], ["C", 0.3333, 0.8333, 0.5364], ["C", 0.1667, 1.0, 0.5364], ["C", 0.3333, 0.3333, 0.5364], ["C", 0.5, 0.6667, 0.5364], ["C", 0.5, 0.1667, 0.5364], ["C", 0.6667, 0.5, 0.5364], ["C", 0.8333, 0.8333, 0.5364], ["C", 0.6667, 1.0, 0.5364], ["C", 0.8333, 0.3333, 0.5364], ["C", 0.0, 0.6667, 0.5364], ["C", 0.0, 0.1667, 0.5364], ["Si", 0.1667, 0.5, 0.4945], ["Si", 0.3333, 0.8333, 0.4945], ["Si", 0.1667, 1.0, 0.4945], ["Si", 0.3333, 0.3333, 0.4945], ["Si", 0.5, 0.6667, 0.4945], ["Si", 0.5, 0.1667, 0.4945], ["Si", 0.6667, 0.5, 0.4945], ["Si", 0.8333, 0.8333, 0.4945], ["Si", 0.6667, 1.0, 0.4945], ["Si", 0.8333, 0.3333, 0.4945], ["Si", 0.0, 0.6667, 0.4945], ["Si", 0.0, 0.1667, 0.4945], ["C", 0.1667, 0.6667, 0.4806], ["C", 0.3333, 0.0, 0.4806], ["C", 0.1667, 0.1667, 0.4806], ["C", 0.3333, 0.5, 0.4806], ["C", 0.5, 0.8333, 0.4806], ["C", 0.5, 0.3333, 0.4806], ["C", 0.6667, 0.6667, 0.4806], ["C", 0.8333, 0.0, 0.4806], ["C", 0.6667, 0.1667, 0.4806], ["C", 0.8333, 0.5, 0.4806], ["C", 0.0, 0.8333, 0.4806], ["C", 0.0, 0.3333, 0.4806], ["Si", 0.1667, 0.6667, 0.4389], ["Si", 0.3333, 0.0, 0.4389], ["Si", 0.1667, 0.1667, 0.4389], ["Si", 0.3333, 0.5, 0.4389], ["Si", 0.5, 0.8333, 0.4389], ["Si", 0.5, 0.3333, 0.4389], ["Si", 0.6667, 0.6667, 0.4389], ["Si", 0.8333, 0.0, 0.4389], ["Si", 0.6667, 0.1667, 0.4389], ["Si", 0.8333, 0.5, 0.4389], ["Si", 0.0, 0.8333, 0.4389], ["Si", 0.0, 0.3333, 0.4389], ["C", 1.0, 0.5, 0.4251], ["C", 0.1667, 0.8333, 0.4251], ["C", 0.0, 0.0, 0.4251], ["C", 0.1667, 0.3333, 0.4251], ["C", 0.3333, 0.6667, 0.4251], ["C", 0.3333, 0.1667, 0.4251], ["C", 0.5, 0.5, 0.4251], ["C", 0.6667, 0.8333, 0.4251], ["C", 0.5, 1.0, 0.4251], ["C", 0.6667, 0.3333, 0.4251], ["C", 0.8333, 0.6667, 0.4251], ["C", 0.8333, 0.1667, 0.4251], ["Si", 1.0, 0.5, 0.3832], ["Si", 0.1667, 0.8333, 0.3832], ["Si", 0.0, 0.0, 0.3832], ["Si", 0.1667, 0.3333, 0.3832], ["Si", 0.3333, 0.6667, 0.3832], ["Si", 0.3333, 0.1667, 0.3832], ["Si", 0.5, 0.5, 0.3832], ["Si", 0.6667, 0.8333, 0.3832], ["Si", 0.5, 1.0, 0.3832], ["Si", 0.6667, 0.3333, 0.3832], ["Si", 0.8333, 0.6667, 0.3832], ["Si", 0.8333, 0.1667, 0.3832], ["C", 0.1667, 0.6667, 0.3693], ["C", 0.3333, 0.0, 0.3693], ["C", 0.1667, 0.1667, 0.3693], ["C", 0.3333, 0.5, 0.3693], ["C", 0.5, 0.8333, 0.3693], ["C", 0.5, 0.3333, 0.3693], ["C", 0.6667, 0.6667, 0.3693], ["C", 0.8333, 0.0, 0.3693], ["C", 0.6667, 0.1667, 0.3693], ["C", 0.8333, 0.5, 0.3693], ["C", 0.0, 0.8333, 0.3693], ["C", 0.0, 0.3333, 0.3693], ["H", 0.1667, 0.6667, 0.3456], ["H", 0.3333, 0.0, 0.3456], ["H", 0.1667, 0.1667, 0.3456], ["H", 0.3333, 0.5, 0.3456], ["H", 0.5, 0.8333, 0.3456], ["H", 0.5, 0.3333, 0.3456], ["H", 0.6667, 0.6667, 0.3456], ["H", 0.8333, 0.0, 0.3456], ["H", 0.6667, 0.1667, 0.3456], ["H", 0.8333, 0.5, 0.3456], ["H", 0.0, 0.8333, 0.3456], ["H", 0.0, 0.3333, 0.3456], ["Si", 0.9959, 0.4947, 0.0012], ["Si", 0.1656, 0.8312, 0.0002], ["Si", 0.9964, 0.9952, 0.9996], ["Si", 0.1642, 0.3306, 0.9991], ["Si", 0.3344, 0.6672, 0.0002], ["Si", 0.3325, 0.1626, 0.0001], ["Si", 0.5009, 0.5039, 0.0001], ["Si", 0.6669, 0.8358, 0.9996], ["Si", 0.5014, 0.0, 0.001], ["Si", 0.6637, 0.3321, 0.9997], ["Si", 0.8317, 0.6613, 0.9988], ["Si", 0.8343, 0.1634, 0.9999], ["C", 0.1655, 0.6643, 0.0135], ["C", 0.3328, 0.9975, 0.0142], ["C", 0.1651, 0.164, 0.0128], ["C", 0.3316, 0.4985, 0.0133], ["C", 0.4997, 0.8326, 0.0142], ["C", 0.498, 0.3335, 0.0134], ["C", 0.6685, 0.6683, 0.0131], ["C", 0.8333, 0.9983, 0.0142], ["C", 0.6683, 0.1674, 0.0135], ["C", 0.8306, 0.4971, 0.014], ["C", 0.9979, 0.8298, 0.0133], ["C", 0.9996, 0.3303, 0.0141], ["Si", 0.1666, 0.6664, 0.0555], ["Si", 0.3331, 0.9994, 0.0557], ["Si", 0.1662, 0.1663, 0.0551], ["Si", 0.3326, 0.4993, 0.0554], ["Si", 0.4998, 0.833, 0.0557], ["Si", 0.4996, 0.3334, 0.0554], ["Si", 0.6675, 0.6672, 0.0552], ["Si", 0.8333, 0.9995, 0.0556], ["Si", 0.6674, 0.1671, 0.0554], ["Si", 0.8325, 0.4995, 0.0556], ["Si", 0.9992, 0.8325, 0.0553], ["Si", 0.9999, 0.3324, 0.0556], ["C", 0.1667, 0.5, 0.0695], ["C", 0.3333, 0.8333, 0.0695], ["C", 0.1667, 1.0, 0.0695], ["C", 0.3333, 0.3333, 0.0695], ["C", 0.5, 0.6667, 0.0695], ["C", 0.5, 0.1667, 0.0695], ["C", 0.6667, 0.5, 0.0695], ["C", 0.8333, 0.8333, 0.0695], ["C", 0.6667, 1.0, 0.0695], ["C", 0.8333, 0.3333, 0.0695], ["C", 0.0, 0.6667, 0.0695], ["C", 0.0, 0.1667, 0.0695], ["Si", 0.1667, 0.5, 0.1113], ["Si", 0.3333, 0.8333, 0.1113], ["Si", 0.1667, 1.0, 0.1113], ["Si", 0.3333, 0.3333, 0.1113], ["Si", 0.5, 0.6667, 0.1113], ["Si", 0.5, 0.1667, 0.1113], ["Si", 0.6667, 0.5, 0.1113], ["Si", 0.8333, 0.8333, 0.1113], ["Si", 0.6667, 1.0, 0.1113], ["Si", 0.8333, 0.3333, 0.1113], ["Si", 0.0, 0.6667, 0.1113], ["Si", 0.0, 0.1667, 0.1113], ["C", 0.1667, 0.6667, 0.1253], ["C", 0.3333, 0.0, 0.1253], ["C", 0.1667, 0.1667, 0.1253], ["C", 0.3333, 0.5, 0.1253], ["C", 0.5, 0.8333, 0.1253], ["C", 0.5, 0.3333, 0.1253], ["C", 0.6667, 0.6667, 0.1253], ["C", 0.8333, 0.0, 0.1253], ["C", 0.6667, 0.1667, 0.1253], ["C", 0.8333, 0.5, 0.1253], ["C", 0.0, 0.8333, 0.1253], ["C", 0.0, 0.3333, 0.1253], ["Si", 0.1667, 0.6667, 0.167], ["Si", 0.3333, 0.0, 0.167], ["Si", 0.1667, 0.1667, 0.167], ["Si", 0.3333, 0.5, 0.167], ["Si", 0.5, 0.8333, 0.167], ["Si", 0.5, 0.3333, 0.167], ["Si", 0.6667, 0.6667, 0.167], ["Si", 0.8333, 0.0, 0.167], ["Si", 0.6667, 0.1667, 0.167], ["Si", 0.8333, 0.5, 0.167], ["Si", 0.0, 0.8333, 0.167], ["Si", 0.0, 0.3333, 0.167], ["C", 1.0, 0.5, 0.1808], ["C", 0.1667, 0.8333, 0.1808], ["C", 0.0, 0.0, 0.1808], ["C", 0.1667, 0.3333, 0.1808], ["C", 0.3333, 0.6667, 0.1808], ["C", 0.3333, 0.1667, 0.1808], ["C", 0.5, 0.5, 0.1808], ["C", 0.6667, 0.8333, 0.1808], ["C", 0.5, 1.0, 0.1808], ["C", 0.6667, 0.3333, 0.1808], ["C", 0.8333, 0.6667, 0.1808], ["C", 0.8333, 0.1667, 0.1808], ["Si", 1.0, 0.5, 0.2227], ["Si", 0.1667, 0.8333, 0.2227], ["Si", 0.0, 0.0, 0.2227], ["Si", 0.1667, 0.3333, 0.2227], ["Si", 0.3333, 0.6667, 0.2227], ["Si", 0.3333, 0.1667, 0.2227], ["Si", 0.5, 0.5, 0.2227], ["Si", 0.6667, 0.8333, 0.2227], ["Si", 0.5, 1.0, 0.2227], ["Si", 0.6667, 0.3333, 0.2227], ["Si", 0.8333, 0.6667, 0.2227], ["Si", 0.8333, 0.1667, 0.2227], ["C", 0.1667, 0.6667, 0.2366], ["C", 0.3333, 0.0, 0.2366], ["C", 0.1667, 0.1667, 0.2366], ["C", 0.3333, 0.5, 0.2366], ["C", 0.5, 0.8333, 0.2366], ["C", 0.5, 0.3333, 0.2366], ["C", 0.6667, 0.6667, 0.2366], ["C", 0.8333, 0.0, 0.2366], ["C", 0.6667, 0.1667, 0.2366], ["C", 0.8333, 0.5, 0.2366], ["C", 0.0, 0.8333, 0.2366], ["C", 0.0, 0.3333, 0.2366], ["H", 0.1667, 0.6667, 0.2603], ["H", 0.3333, 0.0, 0.2603], ["H", 0.1667, 0.1667, 0.2603], ["H", 0.3333, 0.5, 0.2603], ["H", 0.5, 0.8333, 0.2603], ["H", 0.5, 0.3333, 0.2603], ["H", 0.6667, 0.6667, 0.2603], ["H", 0.8333, 0.0, 0.2603], ["H", 0.6667, 0.1667, 0.2603], ["H", 0.8333, 0.5, 0.2603], ["H", 0.0, 0.8333, 0.2603], ["H", 0.0, 0.3333, 0.2603], ["Y", 0.9147, 0.838, 0.795], ["O", 0.0047, 0.9958, 0.6428], ["O", 0.4097, 0.298, 0.7601], ["Y", 0.0628, 0.6616, 0.8668], ["Y", 0.3262, 0.3236, 0.6732], ["Y", 0.8733, 0.0269, 0.6733], ["Y", 0.9938, 0.8176, 0.9334], ["O", 0.1542, 0.8185, 0.6409], ["O", 0.5071, 0.0056, 0.965], ["O", 0.0833, 0.2153, 0.881], ["O", 0.1288, 0.4804, 0.8529], ["O", 0.8236, 0.5067, 0.7639], ["O", 0.8361, 0.6501, 0.9621], ["O", 0.166, 0.8343, 0.9638], ["O", 0.4603, 0.9914, 0.7], ["O", 0.989, 0.9868, 0.963], ["Y", 0.851, 0.317, 0.7421], ["Y", 0.9123, 0.2788, 0.8643], ["O", 0.9884, 0.4834, 0.9653], ["O", 0.3376, 0.6659, 0.9634], ["O", 0.1701, 0.0307, 0.9145], ["Y", 0.8253, 0.4557, 0.9307], ["O", 0.5058, 0.5183, 0.9638], ["Y", 0.1317, 0.4356, 0.8002], ["O", 0.0192, 0.7005, 0.8197], ["Y", 0.6421, 0.1204, 0.8071], ["Y", 0.4856, 0.832, 0.6712], ["O", 0.6758, 0.8535, 0.6989], ["Y", 0.2746, 0.9866, 0.6741], ["O", 0.6744, 0.3445, 0.6431], ["Y", 0.1369, 0.1793, 0.7393], ["O", 0.952, 0.9615, 0.8343], ["O", 0.0532, 0.6342, 0.9145], ["O", 0.6363, 0.2999, 0.7197], ["Y", 0.6135, 0.4919, 0.7387], ["O", 0.0915, 0.2141, 0.6949], ["Y", 0.9963, 0.6887, 0.7363], ["O", 0.3378, 0.1698, 0.6425], ["O", 0.3549, 0.2379, 0.8577], ["Y", 0.2503, 0.8293, 0.8032], ["O", 0.0661, 0.3248, 0.7571], ["O", 0.929, 0.9898, 0.755], ["Y", 0.7721, 0.7898, 0.8641], ["O", 0.7532, 0.9248, 0.9017], ["Y", 0.0251, 0.3653, 0.6752], ["Y", 0.1335, 0.0453, 0.869], ["Y", 0.9763, 0.6504, 0.6693], ["O", 0.1542, 0.328, 0.962], ["O", 0.3261, 0.4233, 0.8146], ["Y", 0.4667, 0.3417, 0.936], ["O", 0.8242, 0.6699, 0.641], ["O", 0.6562, 0.3376, 0.9632], ["O", 0.5002, 0.0066, 0.6431], ["O", 0.5622, 0.8894, 0.8148], ["Y", 0.0114, 0.1529, 0.9314], ["O", 0.4845, 0.4984, 0.7023], ["O", 0.5093, 0.6751, 0.8588], ["O", 0.2854, 0.6547, 0.7904], ["O", 0.8393, 0.1742, 0.6435], ["Y", 0.3018, 0.4298, 0.8664], ["O", 0.8399, 0.1531, 0.9637], ["Y", 0.7066, 0.9165, 0.7455], ["O", 0.6624, 0.1212, 0.8583], ["Y", 0.1631, 0.5213, 0.9355], ["Y", 0.4959, 0.8808, 0.8644], ["O", 0.8058, 0.6399, 0.7063], ["O", 0.1189, 0.8143, 0.7001], ["Y", 0.6719, 0.0593, 0.9297], ["Y", 0.3923, 0.2526, 0.8075], ["O", 0.3002, 0.1469, 0.7079], ["O", 0.4097, 0.0593, 0.7907], ["O", 0.3393, 0.1558, 0.964], ["Y", 0.8167, 0.4964, 0.814], ["Y", 0.6576, 0.6489, 0.673], ["O", 0.8881, 0.284, 0.9123], ["O", 0.1066, 0.8567, 0.7699], ["O", 0.9909, 0.5031, 0.7076], ["O", 0.9608, 0.7981, 0.8831], ["O", 0.5285, 0.1651, 0.9121], ["Y", 0.5943, 0.2919, 0.8714], ["O", 0.4938, 0.4952, 0.6419], ["O", 0.7277, 0.6614, 0.821], ["O", 0.0001, 0.497, 0.6413], ["Y", 0.5078, 0.6645, 0.807], ["O", 0.6624, 0.8456, 0.9636], ["O", 0.1718, 0.3435, 0.6423], ["Y", 0.5233, 0.6997, 0.9317], ["O", 0.6019, 0.3096, 0.8204], ["O", 0.6702, 0.1004, 0.7588], ["Y", 0.4492, 0.1185, 0.7406], ["O", 0.8813, 0.3163, 0.8092], ["O", 0.8267, 0.1907, 0.7002], ["Y", 0.6486, 0.1973, 0.6767], ["O", 0.8419, 0.4492, 0.8631], ["O", 0.2832, 0.8562, 0.8528], ["O", 0.3374, 0.49, 0.9124], ["O", 0.4562, 0.8572, 0.9122], ["O", 0.3347, 0.6696, 0.6434], ["Y", 0.3425, 0.9786, 0.9337], ["O", 0.6415, 0.7061, 0.7653], ["O", 0.6682, 0.8398, 0.6429], ["O", 0.6416, 0.4659, 0.9045]]}, "definitions": "The barrier for holes is the channel's valence edge less the insulator's, and that for electrons is the insulator's conduction edge less the channel's. By our own rule, the glass's valence edge passes over one filled level for every 20 anions, which in oxides usually puts it 0.2 to 0.7 eV under the highest, and with nitrogen can put it further. Its conduction edge passes over up to as many empty levels that are spread over fewer than ten atoms.", "notes_on_the_results": {"known_limit": "Against 12 measured cases on GaN and SiC, ten of this method's conduction edges were within about 0.8 eV, as often high as low. MgO's was about 3 eV too low, and that of an oxide of Al and Ti 1.5 eV too high. So a change in the barrier for electrons between insulators was no better than predicting none. "}, "run_times": ["r²SCAN and HSE06 on the channel's crystal (8 atoms): 8 s on 16 vCPUs (Intel Xeon).", "melt, quench and vibrations of the glass with PET-MAD, 6 runs (100 atoms): 794 to 1,457 s each on 4 vCPUs (AMD EPYC, Intel Xeon).", "r²SCAN relaxation of the glass in the DFT code, 6 runs (100 atoms): 71 to 793 s each on 16 vCPUs (AMD EPYC, Intel Xeon).", "levels of the glass in the DFT code, once with HSE06 and twice with dielectric-dependent PBE0, 6 runs (100 atoms): 268 to 374 s each on 16 vCPUs (AMD EPYC, Intel Xeon).", "melt and quench of the insulator on the channel with PET-MAD, 10 runs (270 atoms): 804 to 2,612 s each on 16 vCPUs (AMD EPYC, Intel Xeon).", "r²SCAN relaxation of the stack in the DFT code, 10 runs (366 atoms): 204 to 384 s each on 16 vCPUs (AMD EPYC, Intel Xeon)."]}